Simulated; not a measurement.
{"formula": "Tl3Pu3HfS8", "space_group": "R-3m", "property": "orbital make-up of the electronic states", "method": {"name": "r²SCAN+rVV10, with Löwdin's projections of the states", "program": "our DFT code", "known_error": "In our tests on 61 crystals, our DFT code and VASP agreed within 0.05 eV on a centre and 1 point on a share nine times in ten, but another choice of orbitals often changes a share by 10 to 60% of itself, and typically moves a centre by 0.1 eV, or by 0.3 for an early metal's d and 0.7 for a metal's p."}, "notes": ["Our DFT code projects the states on free atoms' orbitals, made orthogonal by Löwdin's method, and our own script averages over energy, so counts and shares are approximate.", "A shell's centre is the mean energy of the middle 80% of its filled states, over all its element's atoms, and its marks are the means around their 10% and 90% points. Its count includes its share of the bonds, so a formally empty shell has one too.", "Energies are from the valence-band top, and states are counted down to −12 eV, or −17 for Tl 6s, Tl 6p, Pu 6d, Hf 5d and S 3p. A shell may have gaps between its marks, so its centre is a mean and needn't be a level. Weight in a distant band can pull a mark far out, and the centre too.", "In reality the 5f states of Pu are much changed by spin–orbit coupling and by correlation, which are left out, so their figures are only a rough guide.", "The shares of the highest filled and the lowest empty state are means over any states that are degenerate with them. Those within 0.3 eV can differ, since a flatter band nearby can outweigh that state.", "The rest of the states lies in shells that aren't named, such as most elements' outer s, or in no orbital, as between the atoms. Most metals' empty p shells aren't projected on, so their neighbours' counts and shares take in part of that weight.", "The d shell of Pu is wide enough to take in part of the neighbours' states, so its weight in the filled states can be too high.", "These states are calculated without spin–orbit coupling, which would split Hf 5d and Tl 6p.", "The remaining notes are on the crystal's structure and ground state.", "A partly filled 5f shell has several states in r²SCAN, and a calculation can end in one that is up to 0.1 eV per atom above the lowest, with another gap and another ranking of the magnetic orders.", "r²SCAN puts the filled 5f levels of plutonium too high and the empty ones too low, so the real gap may be much wider than r²SCAN's.", "With spin–orbit coupling a gap in r²SCAN+rVV10 is usually too narrow, so it needn't be nearer the real one than the gap without.", "r²SCAN+rVV10 can choose the wrong magnetic order, or give one to a crystal that really has none."], "caution": "The crystal's structure or ground state is in some doubt; see the notes after the results.", "values": {"filled_shells": {"Tl 6s": {"electrons_per_atom": 1.9, "centre_eV": -4.85, "lower_mark_eV": -6.5, "upper_mark_eV": -1.7}, "Tl 6p": {"electrons_per_atom": 0.9, "centre_eV": null, "lower_mark_eV": null, "upper_mark_eV": -2.3}, "Pu 6d": {"electrons_per_atom": 2.0, "centre_eV": null, "lower_mark_eV": null, "upper_mark_eV": -2.1}, "Pu 5f": {"electrons_per_atom": 5.3, "centre_eV": -0.66, "lower_mark_eV": -2.1, "upper_mark_eV": -0.1}, "Hf 5d": {"electrons_per_atom": 2.5, "centre_eV": null, "lower_mark_eV": null, "upper_mark_eV": -2.1}, "S 3p": {"electrons_per_atom": 4.5, "centre_eV": -3.07, "lower_mark_eV": -4.7, "upper_mark_eV": -1.8}}, "shares_within_0.3_eV_of_the_valence_band_top_percent": {"Pu 5f": 94, "S 3p": 4, "Pu 6d": 1, "the rest": 1}, "shares_within_0.3_eV_of_the_conduction_band_bottom_percent": {"Pu 5f": 82, "Pu 6d": 6, "S 3p": 5, "Tl 6p": 3, "Hf 5d": 2, "the rest": 2}, "shares_of_the_highest_filled_state_percent": {"Pu 5f": 85, "S 3p": 13, "Tl 6p": 1, "the rest": 1}, "shares_of_the_lowest_empty_state_percent": {"Pu 5f": 86, "Pu 6d": 6, "Tl 6p": 3, "S 3p": 2, "Hf 5d": 1, "the rest": 2}}, "structure": {"cell": {"a": 8.015, "c": 22.291}, "sites": [["Tl", "9d", 0.5, 0, 0.5], ["Pu", "9e", 0.5, 0, 0], ["Hf", "3a", 0, 0, 0], ["S", "6c", 0, 0, 0.2657], ["S", "18h", 0.1541, 0.8459, 0.0642]], "relaxed_in": "r²SCAN+rVV10", "starting_structure": "a calculated one from the Alexandria database"}, "ground_state": {"method": "r²SCAN+rVV10", "program": "our DFT code", "energy_above_hull_meV_per_atom": 27, "magnetic_order": "antiferromagnetic", "kind_of_order_is_decided_in_this_method": false}, "notes_on_the_results": {"notes": ["Part of Tl 6p lies far down, among the s bands, which pull its lower mark down to −12.8 eV, and can pull its centre too, which comes out at −5.02 eV, so neither is given as a value.", "Part of Pu 6d lies far down, among the s bands, which pull its lower mark down to −13.0 eV, and can pull its centre too, which comes out at −5.28 eV, so neither is given as a value.", "Part of Hf 5d lies far down, among the s bands, which pull its lower mark down to −11.6 eV, and can pull its centre too, which comes out at −4.27 eV, so neither is given as a value.", "The remaining notes are on the crystal's structure and ground state.", "The ground state's moments on plutonium are the spins alone, without the orbital moments that spin–orbit coupling brings. The real moments on plutonium, and their order, may be quite different, or they may vanish.", "The magnetic order is undecided, since the lowest states are too close to rank with confidence.", "The ground state's band edges weren't searched for again with spin–orbit coupling, so its gap with that may be too wide."]}, "run_times": {"this_property": ["Our DFT code, r²SCAN+rVV10 single point with density of states (30 atoms, 5×5×5 k-mesh, 8×8×8 k-mesh for the density of states, spin-polarised): 5.8 min on 16 vCPUs (Intel Xeon)."]}}